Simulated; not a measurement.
{"formula": "Ba2Cu2O5", "space_group": "Pna2_1", "property": "second-order optical susceptibility", "method": {"name": "r²SCAN perturbation theory to third order, for the electrons at low frequency with the ions held", "program": "The DFT code, with our own scripts for the figures over directions", "known_error": "In our tests on CdTe, ZnGeP₂, GaAs and ZnO, whose gaps in r²SCAN are under 1.5 eV, the largest entries were 1.2, 1.2, 1.35 and 3.2 times those measured with infrared light (ZnO's by Zu et al., arXiv:2304.14532), and a smaller entry was far rougher."}, "notes": ["The response has local fields but no excitons, and keeps r²SCAN's own gap, which is about 1.3 eV on its k-mesh, though a mesh can miss the band edges.", "d is half of χ⁽²⁾, in Voigt's notation with x, y and z along a, b and c. Symmetry, and Kleinman's at low frequency, gives the entries that aren't listed, and all change sign in the inverted crystal.", "A powder's d is Kurtz and Perry's root mean square over orientations, which ignores phase matching. The largest d is a size, without its sign.", "Copper's filled 3d levels lie too high in r²SCAN, which often makes the gap far too narrow, so the electrons' response may be several times too large.", "The remaining notes are on the crystal's structure and ground state.", "In our tests on oxides and fluorides of Cu or Ag that is beyond divalent, the gap in r²SCAN was typically 45 to 65% narrower than HSE06's, which may itself be too wide."], "caution": "The crystal's structure or ground state is in some doubt; see the notes after the results.", "values": {"powder_d_pm_per_V": 14.8, "largest_d_with_pump_and_harmonic_polarised_alike_pm_per_V": 34.6, "light_polarised_for_that_d": "along c", "d_pm_per_V": {"d33": -34.6, "d32": -0.49, "d31": 0.38}, "refractive_indices_for_light_polarised": {"along a": 2.563, "along b": 1.913, "along c": 2.276}, "miller_ratio_pm_per_V": 0.209}, "structure": {"cell": {"a": 10.596, "b": 4.125, "c": 13.91}, "sites": [["Ba", "4a", 0.0434, 0.1818, 0], ["Ba", "4a", 0.2088, 0.171, 0.3227], ["Cu", "4a", 0.0126, 0.3406, 0.708], ["Cu", "4a", 0.2346, 0.1569, 0.6188], ["O", "4a", 0.044, 0.6642, 0.331], ["O", "4a", 0.0819, 0.3274, 0.5865], ["O", "4a", 0.1255, 0.4425, 0.1624], ["O", "4a", 0.164, 0.1617, 0.7405], ["O", "4a", 0.2085, 0.672, 0.9964]], "relaxed_in": "r²SCAN", "starting_structure": "a calculated one from the Materials Project"}, "ground_state": {"method": "r²SCAN", "program": "dft", "energy_above_hull_meV_per_atom": 28, "magnetic_order": "none"}, "notes_on_the_results": {"notes": ["Miller's ratio is the powder's d over the cube of the mean linear susceptibility. The run bounds its own numerical error at 0.04 pm/V in an entry of d.", "The remaining notes are on the crystal's structure and ground state.", "Learned potentials relaxed some other structures of this formula and put them higher, and DFT didn't calculate them, so one may still be lower."]}, "run_times": {"this_property": ["r²SCAN DFPT Raman tensors and χ⁽²⁾ with their ground state (36 atoms, 36 k-points, further k-points of its own for the field's response): 9.1 min on 16 vCPUs (Intel Xeon)."]}}